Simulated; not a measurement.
{"formula": "Ba2SiSe4", "space_group": "P2_1/m", "property": "spin–orbit splittings at the band edges", "method": {"name": "r²SCAN with spin–orbit coupling", "program": "dft", "known_error": "In our tests on 11 semiconductors with no atom heavier than tellurium, r²SCAN's split-off energies were typically 5% under the measured ones (in Carrier and Wei, arXiv:cond-mat/0403409), while its gaps are usually too narrow, and its spin splittings have had only one test against measurement (Sakano et al., arXiv:1205.3005)."}, "notes": ["The bands, and so the gap, were made self-consistent with spin–orbit coupling, with no atom moved.", "The crystal has an inversion, which with time reversal keeps every level twofold, so no band's spins are split.", "Coordinates of k are in the reciprocal axes of the conventional cell.", "The remaining notes are on the crystal's structure and ground state.", "The gap in r²SCAN+rVV10 is typically 20 to 30% too narrow, by our tests."], "caution": "The crystal's structure or ground state is in some doubt; see the notes after the results.", "structure": {"cell": {"a": 6.876, "b": 7.034, "c": 9.194, "beta": 109.22}, "sites": [["Ba", "2e", 0.2087, 0.25, 0.0415], ["Ba", "2e", 0.2951, 0.25, 0.5808], ["Si", "2e", 0.8004, 0.25, 0.2146], ["Se", "2e", 0.589, 0.25, 0.3596], ["Se", "2e", 0.6444, 0.25, 0.9534], ["Se", "4f", 0.011, 0.5051, 0.2768]], "relaxed_in": "r²SCAN+rVV10", "starting_structure": "a calculated one from the Materials Project"}, "values": {"r²SCAN_gap_without_the_coupling_eV": 2.81, "r²SCAN_gap_with_the_coupling_eV": 2.76, "valence_top_at": "Γ", "conduction_bottom_at": "near k = (0.14, 0, 0.12)", "valence_spin_splitting_meV": 0, "valence_spin_splitting_coefficient_α_eV_Å": 0, "conduction_spin_splitting_meV": 0, "conduction_spin_splitting_coefficient_α_eV_Å": 0}, "ground_state": {"method": "r²SCAN+rVV10", "program": "dft", "energy_above_hull_meV_per_atom": 0, "magnetic_order": "none"}, "notes_on_the_results": {"notes": ["Without the coupling, neither edge is a threefold level that lies clear of the other bands, so no split-off energy is given.", "The remaining notes are on the crystal's structure and ground state.", "Learned potentials relaxed some other structures of this formula and put them higher, and DFT didn't calculate them, so one may still be lower."]}, "run_times": {"this_property": ["r²SCAN single point (14 atoms, 24 k-points): 20 s on 4 vCPUs (AMD EPYC).", "r²SCAN single point (14 atoms, 96 k-points): 8 s on 16 vCPUs (AMD EPYC).", "r²SCAN single point with band energies (14 atoms, 24 k-points, bands at 75 k-points): 9 s on 16 vCPUs (AMD EPYC).", "r²SCAN single point with band energies, 2 runs (14 atoms, 24 k-points): 11 s (bands at 11 k-points) and 41 s (bands at 29 k-points) on 4 vCPUs (AMD EPYC).", "r²SCAN+SOC single point with band energies (14 atoms, 24 k-points, with a search for the band edges): 9.1 min on 16 vCPUs (AMD EPYC).", "Together these used 2.6 vCPU-hours."]}}